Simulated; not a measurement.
{"step": "CH3CHCH2* → CH3CHCH* + H*", "face": "Al₃Sc(111)", "about": "Part of a network of reactions for the thermal atomic layer deposition of Al3Sc on itself. The slab was cut from the crystal at rev-vdW-DF2's lattice (a = 4.094 Å), and is 7.3 Å thick, with its lowest 50% of atoms held and Al and Sc outermost. In rev-vdW-DF2 it had the lowest surface energy of 9 endings of 5 low-index faces that aren't polar, each in its smallest cell, at chemical potentials midway between those of the film's equilibria with its two neighbouring solids. In rev-vdW-DF2's tests of this slab with Cl, CO and an adatom, a finer k-mesh than the energies' moved an energy of adsorption by up to 0.03 eV (2.3%), a wider cell (where the site was the same) by 0.04 eV (2.8%), and more held layers by 0.11 eV (7.6%), where the percentages are of those energies' mean size.", "method": "Plane-wave PAW DFT in our DFT code. rev-vdW-DF2 made the structures and vibrations, from starts that learned potentials proposed, and r²SCAN+rVV10, optB88-vdW and RPBE are single points on those structures. optB88-vdW is close kin to rev-vdW-DF2, so their agreement shows little, and RPBE has no dispersion, so it binds large fragments too weakly. A star marks what is adsorbed. Each fragment is alone in its cell on a clean face, where a film that grows is crowded and rough. Energies are electronic, with no zero-point energy unless they say so. The slab is Al48Sc16, with its lowest 32 atoms held, in a cell of 1.16 nm² by 25 Å, with a dipole correction. Its k-mesh is 2×2 shifted for structures and 3×3 shifted for energies, which are extrapolated from a Gaussian smearing of 0.2 eV. Each energy had a search for lower electronic states. rev-vdW-DF2's also tested for a magnet, and the other methods have spin only where it found one. Wavenumbers are with the slab held still, so by the reduced mass the stretch of a bond to one of its atoms is too low, by up to about half where that atom is much the lighter. Reactants and products are each at their lowest found, and apart, from runs that aren't among those timed here. Free molecules and solids were relaxed in rev-vdW-DF2 too, in cells and meshes of their own, and each method has one cutoff for them and the slab. Atoms count as bonded within 1.22 times the sum of their covalent radii plus 0.1 Å, and hollows of different stacking aren't told apart.", "search": "The learned potential PET-MAD began 18 scans and 40 guesses with the bonds half made, and refined the lowest, which it also tried at 24 other places. Another learned potential climbed from 32 copies of the lowest tops. DFT tried 4 of the lowest paths, and a lower one may exist. Moves between sites and conformers are taken to be faster than the step. One calculator jumped between all these structures, which is the likely cause of any warning on its trajectory's energy.", "known_errors": ["Against 15 barriers of small molecules on Ru, Rh, Ir and NiAl, derived from measurements (three are those of functionals that match molecular beams, one of them RPBE), the mean absolute error was 0.41 eV (46% of the mean size) in rev-vdW-DF2, 0.50 (55%) in r²SCAN+rVV10, 0.35 (39%) in optB88-vdW and 0.16 (18%) in RPBE. On average rev-vdW-DF2 put the 7 from the gas 0.56 eV (77%) too low, the 5 splittings on the surface 0.29 eV (31%) too low and the 3 recombinations 0.28 eV (22%) too high. In rev-vdW-DF2, 29 differences between them of over 0.2 eV (0.87 on average) were 58% off, and 86% had the right sign. So rev-vdW-DF2 missed our pass mark (0.2 eV and 25%, with differences under 50% off and 85% right in sign). RPBE met it. Trends between faces are barely tested. No measured case had a halogen, a precursor or a large ligand, or was on Mo or a silicide.", "A random 162 steps were searched again on PET-MAD alone, about three times as hard and from another seed. In rev-vdW-DF2 its top was over 0.1 eV lower (about 14% of a typical barrier) in 24, and that much higher in 11. Only 10 of the lower ones were converged saddles that lead to the products, and those were at most 0.5 eV lower.", "As a test of the program alone, VASP made r²SCAN+rVV10 single points on the same structures for 1099 steps of smaller fragments without spin. Its barriers differed from our DFT code's by a mean 0.004 eV (0.6% of their mean size), and by at most 0.03."], "outcome": "The top is a saddle that was converged on DFT's forces, with a negative curvature along its mode. DFT relaxations from its two sides gave the structures before and after it. Those could stop at 0.05 eV/Å, so either may be a shelf and no true minimum.", "top_above_the_reactants_eV": {"rev-vdW-DF2": 0.91, "r²SCAN+rVV10": 0.97, "optB88-vdW": 0.93, "RPBE": 0.97, "range": "0.06 eV, 6% of their mean size (0.06 eV without RPBE)"}, "top_above_the_free_molecule_eV": {"rev-vdW-DF2": 0.04, "r²SCAN+rVV10": -0.03, "optB88-vdW": 0.06, "RPBE": 0.99, "range": "1.02 eV, 364% of their mean size (0.09 eV without RPBE)", "signs": "too near zero to tell"}, "reaction_energy_eV": {"rev-vdW-DF2": 0.09, "r²SCAN+rVV10": 0.11, "optB88-vdW": 0.05, "RPBE": 0.0, "range": "0.11 eV, of values near zero (0.06 eV without RPBE)", "signs": "too near zero to tell"}, "rates": {"about": "By transition-state theory, at kT/h over the highest in free energy of the top and the two sides, with no tunnelling, diffusion or count of equivalent paths. Where two fragments meet, a constant is per site, and is to be multiplied by both coverages. The adsorbate's atoms vibrate harmonically on a rigid slab, with imaginary modes and those under 50 cm⁻¹ raised to that, which understates the entropy of what is loosely bound.", "°C": [200, 300, 400], "forward": {"rev-vdW-DF2_zero_point_change_to_the_top_eV": -0.17, "rev-vdW-DF2_prefactor_over_the_top_at_300_°C_per_s": "1.0e+13", "log10_rate_constant_per_s": {"rev-vdW-DF2": [5.1, 6.5, 7.5], "r²SCAN+rVV10": [4.4, 6.0, 7.1], "optB88-vdW": [4.9, 6.4, 7.4], "RPBE": [4.4, 5.9, 7.1], "range": [0.7, 0.6, 0.4], "range_without_RPBE": [0.7, 0.5, 0.4]}}, "backward": {"rev-vdW-DF2_zero_point_change_to_the_top_eV": -0.02, "rev-vdW-DF2_prefactor_over_the_top_at_300_°C_per_s": "1.1e+12", "log10_rate_constant_per_s": {"rev-vdW-DF2": [3.5, 5.0, 6.1], "r²SCAN+rVV10": [3.1, 4.6, 5.7], "optB88-vdW": [3.0, 4.6, 5.7], "RPBE": [2.0, 3.7, 5.0], "range": [1.5, 1.3, 1.1], "range_without_RPBE": [0.5, 0.4, 0.4]}}, "from_the_gas": {"about": "Of an ideal gas that is trapped at every collision, and then either leaves or takes this step, on 15 sites a nm².", "collisions_per_site_and_s_at_10_Pa": [12000.0, 11000.0, 10000.0], "log10_chance_per_collision": {"rev-vdW-DF2": [-3.7, -3.8, -3.8], "r²SCAN+rVV10": [-3.0, -3.2, -3.3], "optB88-vdW": [-4.0, -4.0, -4.0], "RPBE": [-13.8, -12.1, -10.9], "range": [10.8, 8.9, 7.6], "range_without_RPBE": [1.0, 0.8, 0.7]}}}, "in_rev-vdW-DF2": {"apart": {"CH3CHCH2*": "C to 1 Al and 1 Sc (×2); H to 1 Sc", "CH3CHCH*": "C to 1 Al and 1 Sc; C to 1 Sc", "H*": "H to 2 Al and 1 Sc"}, "along_the_path": {"before": {"eV_against_the_top_on_the_structures_mesh": -0.84, "parting_C1–H2_Å": 1.13, "bonded": "C to 1 Al and 1 Sc (×2); H to 1 Sc"}, "top": {"eV_against_the_top_on_the_structures_mesh": 0.0, "parting_C1–H2_Å": 1.73, "bonded": "C to 1 Al and 1 Sc (×2); H to 1 Al and 1 Sc; H to 1 Al"}, "after": {"eV_against_the_top_on_the_structures_mesh": -0.68, "parting_C1–H2_Å": 2.68, "bonded": "C to 1 Al and 1 Sc; H to 2 Al and 1 Sc; C to 1 Sc"}}, "at_the_top": {"bonds_to_the_slab_Å": {"C1–Al(s)": [2.02], "C1–Sc(s)": [2.38], "H2–Al(s)": [1.87], "H2–Sc(s)": [1.93], "C4–Al(s)": [2.26], "C4–Sc(s)": [2.47], "H5–Al(s)": [2.02]}, "own_bonds_Å": {"C1–H3": 1.1, "C1–C4": 1.45, "C4–H5": 1.13, "C4–C6": 1.52, "C6–H7": 1.1, "C6–H8": 1.1, "C6–H9": 1.1}, "bader_charge_e": -1.83, "bader_charges_e": {"C1": -0.79, "H2": -0.53, "H3": 0.04, "C4": -0.51, "H5": -0.05, "C6": 0.02, "H7": 0.0, "H8": -0.01, "H9": -0.0}, "work_function_eV": {"clean": 4.43, "with_it": 4.12}, "d_band_centre_of_the_bonded_atoms_when_clean_eV": 1.95, "largest_move_of_a_slab_atom_Å": 0.19, "wavenumbers_cm-1": "897i 91 128 182 218 255 294 427 554 718 823 928 962 994 1026 1105 1136 1271 1335 1353 1422 1431 2602 2909 2962 2975 2996", "structure_Å": "C1 0.00 0.00 1.57; H2 0.65 1.53 1.09; H3 0.64 0.20 2.44; C4 -1.43 -0.09 1.76; H5 -1.73 -1.18 1.77; C6 -2.10 0.64 2.92; H7 -1.66 0.33 3.88; H8 -1.96 1.73 2.83; H9 -3.18 0.45 2.95; Sc(s) -0.88 1.46 -0.09; Al(s) 0.69 -1.08 0.01; Al(s) 2.07 1.60 -0.12; Al(s) -2.49 -0.87 -0.07"}}, "notes": ["No barrier was sought between the gas and its adsorbed state."], "run_times": ["a search for a fragment's poses with the learned potential PET-MAD (73 atoms): 307 s on 16 vCPUs (AMD EPYC).", "a search for a step's saddles with the learned potential PET-MAD (73 atoms): 770 s on 16 vCPUs (Intel Xeon).", "rev-vdW-DF2 search for a saddle and its ends in our DFT code, with the learned potential PET-MAD choosing the steps, 2 runs (73 atoms): 1,248 to 1,432 s each on 16 vCPUs (Intel Xeon).", "rev-vdW-DF2 relaxation of a slab in our DFT code (64 atoms): 17 s on 16 vCPUs (AMD EPYC).", "rev-vdW-DF2 single point on a slab in our DFT code, with a search for lower electronic states, 3 runs (64 to 73 atoms): 14 to 348 s each on 16 vCPUs (AMD EPYC, Intel Xeon).", "r²SCAN+rVV10 single point on a slab in our DFT code, with a search for lower electronic states, 2 runs (64 to 73 atoms): 59 to 106 s each on 16 vCPUs (AMD EPYC, Intel Xeon).", "optB88-vdW single point on a slab in our DFT code, with a search for lower electronic states, 2 runs (64 to 73 atoms): 23 to 61 s each on 16 vCPUs (AMD EPYC).", "RPBE single point on a slab in our DFT code, with a search for lower electronic states, 2 runs (64 to 73 atoms): 12 to 30 s each on 16 vCPUs (AMD EPYC, Intel Xeon).", "searches for saddles and their ends with a learned potential, and not DFT (73 atoms): 20 s on one shared H100.", "rev-vdW-DF2 force constants of an adsorbate by finite differences in our DFT code, 2 runs (73 atoms): 200 to 350 s each on 16 vCPUs (AMD EPYC, Intel Xeon)."]}